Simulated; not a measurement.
{"formula": "UCu4Ag", "space_group": "F-43m", "property": "surface energy and work function", "of": {"face": "(1 1 1)", "terminations": ["half a plane of Ag, with 3 Cu at 1.54 Å beneath it as cut", "half a plane of Ag, with Cu at 0.50 Å beneath it as cut"]}, "method": {"name": "r²SCAN on a slab", "program": "dft", "known_error": "In our r²SCAN tests on four faces of Fe and Ni, work functions were 0.25 to 1.0 eV too low, and Fe's mean surface energy matched measurement; other magnets' are untested."}, "notes": ["The slab was started in the crystal's magnetic order, and no other was tried at the face.", "Its f electrons can settle in other orbitals than the crystal's, which isn't checked directly. In our tests that moved a metal's surface energy by about 0.1 J/m², and made an oxide's far too high.", "The surface stress is rough: in our test on one face of a metal, it went from 0.8 to 1.9 N/m with the mesh and the thickness.", "The moments are sizes, for each element's outermost atoms, however deep those lie. Each is within a sphere whose radius is about 0.4 of its atom's shortest bond, so a change in that bond at the face changes the value by that alone.", "The cut leaves half of one plane on each side, and a face that ends in a whole plane can have very different values.", "The cut breaks 27.2 Cu–Ag (2.96 Å), 13.6 Cu–Cu (2.50 Å), 13.6 U–Cu (2.96 Å) and 9.1 U–Ag (3.09 Å) bonds per nm², for the two new faces together.", "The slab's two sides differ, so its energy and stress are their means, and any pair of numbers is in the order of the terminations.", "The slab is bare and stoichiometric. A learned potential (PET-OMat) chose its cut and starting positions, from which r²SCAN relaxed it, with its middle held. A reconstruction may have been missed, and no other thickness was tried.", "The values leave out spin–orbit coupling.", "The remaining notes are on the crystal's structure and ground state.", "A partly filled 5f shell has several states in r²SCAN, and a calculation can end in one that is up to 0.1 eV per atom above the lowest, with another gap and another ranking of the magnetic orders. In our tests, r²SCAN's volumes for metals with moments on uranium ran from 4% too small to 7% too large.", "DFT can miss strong correlation in the 5f bands of uranium, so the real states at the Fermi level may be quite different.", "r²SCAN can give a metal moments that are too large, or that the real one lacks, and can choose the wrong order."], "caution": "Some of these results are doubtful; see the notes after them.", "values": {"mean_surface_energy_J_per_m2": 1.49, "work_function_eV": [4.23, 3.92], "mean_tensile_surface_stress_averaged_over_directions_N_per_m": 1.2, "outer_atoms_move_out_from_slab_middle_A": [{"Ag": -0.23}, {"Ag": -0.2}], "moment_within_spheres_of_topmost_atoms_μB": [{"U": 2.35}, {"U": 2.55}], "their_moment_within_spheres_in_the_crystal_μB": [{"U": 2.3}, {"U": 2.3}]}, "structure": {"cell": {"a": 7.143}, "sites": [["U", "4a", 0, 0, 0], ["Cu", "16e", 0.6237, 0.6237, 0.6237], ["Ag", "4c", 0.25, 0.25, 0.25]], "relaxed_in": "r²SCAN", "starting_structure": "a calculated one from the Materials Project", "slab": {"atoms": 72, "thickness_A": 12.4, "surface_cell": {"a": 8.75, "b": 10.1, "gamma": 90.0}}}, "ground_state": {"method": "r²SCAN", "program": "dft", "energy_above_hull_meV_per_atom": 0, "magnetic_order": "antiferromagnetic"}, "notes_on_the_results": {"notes": ["Another cut of this face, which the learned potential puts about as low or lower, wasn't calculated to the end or failed a check.", "The remaining notes are on the crystal's structure and ground state.", "The ground state's moments on uranium are the spins alone, without the orbital moments that spin–orbit coupling brings. The real moments on uranium, and their order, may be quite different, and in many such metals they vanish."]}, "run_times": {"this_property": ["The learned potential PET-OMat, first guess at the structure, which DFT may not use (24 atoms): 12 s on 4 vCPUs (Intel Xeon).", "The learned potential PET-OMat, screening and relaxations of candidate slabs, 3 runs (at most 96 atoms): from 54 s (1 face) to 2.0 min (5 faces) on 16 vCPUs (Intel Xeon), summing to 4.0 min.", "r²SCAN relaxation in a fixed cell, with its SCF unconverged, 2 runs (72 atoms, 20 k-points, spin-polarised, cell with vacuum): 2.4 to 5.1 h each on 16 vCPUs (AMD EPYC).", "r²SCAN relaxation in a fixed cell, out of memory (72 atoms, 20 k-points, spin-polarised, cell with vacuum): 2 s on 32 vCPUs (AMD EPYC).", "r²SCAN relaxation in a fixed cell (72 atoms, 20 k-points, spin-polarised, cell with vacuum, 5 steps): 36 min on 32 vCPUs (Intel Xeon).", "r²SCAN relaxation in a fixed cell, 4 runs (spin-polarised, cell with vacuum): from 7.1 min (48 atoms, 36 k-points, 4 steps) to 49 min (72 atoms, 25 k-points, 7 steps) on 16 vCPUs, summing to 95 min.", "r²SCAN single point, 6 runs (spin-polarised): from 16 min (24 atoms, 640 k-points) to 55 min (24 atoms, 672 k-points) on 16 vCPUs, summing to 2.9 h.", "r²SCAN single point (72 atoms, 49 k-points, spin-polarised, cell with vacuum): 55 min on 32 vCPUs (Intel Xeon).", "r²SCAN single point, with its SCF unconverged, 2 runs (48 atoms, 64 k-points, spin-polarised, cell with vacuum): 1.9 to 5.0 h each on 32 vCPUs (Intel Xeon).", "r²SCAN single point, out of memory (48 atoms, 64 k-points, spin-polarised, cell with vacuum): 2 s on 32 vCPUs (Intel Xeon).", "Together these used 459 vCPU-hours.", "These runs were for 6 cuts of its faces together."]}}